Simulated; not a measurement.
{"formula": "Ca2HfO4", "space_group": "Pbca", "property": "relaxed structure and formation energy", "method": {"name": "r²SCAN", "program": "dft", "known_error": "On oxides and halides in our tests, it missed measured formation enthalpies by 0.07 eV per atom and volumes by 1% on average. Its competing phases and elements may have used any of our builds. Put on one zero, their energies agreed within 0.13 meV per atom in nine of ten, but about one magnetic run in fifty ended in another state."}, "notes": ["A learned potential took the relaxation's first steps, and DFT finished it. No distortion of lower symmetry was looked for, except any that an order of spins or orbitals brings, so the crystal may be unstable against one.", "The values with spin–orbit coupling rest on a further run, with no atom moved. All the others leave it out.", "The hull is built from a list of measured and predicted phases of these elements, in the same method. Most of those were relaxed by a learned potential and then loosely by DFT, which in a few left the potential's cell as it was.", "In our tests the cohesive energies of 22 transition metals missed by 0.4 eV per atom on average, and a compound carries its elements' errors in proportion.", "A label such as O1 counts that element's sites, in the structure's order.", "The formation energy is relative to fcc Ca, hcp Hf and O₂ molecules.", "The relaxed crystal is itself among the listed phases, one from the Materials Project.", "The gap in r²SCAN is typically 20 to 30% too narrow, by our tests."], "values": {"formation_energy_eV_per_atom": -3.492, "energy_above_hull_meV_per_atom": 37, "cohesive_energy_eV_per_atom": 6.62, "band_gap_eV": 4.94, "gap_is_direct": false, "least_direct_gap_eV": 5.04, "density_g_per_cm3": 5.57, "volume_Å3_per_atom": 13.75, "magnetic_order": "none", "formation_energy_with_spin_orbit_eV_per_atom": -3.491, "band_gap_with_spin_orbit_eV": 4.93, "least_direct_gap_with_spin_orbit_eV": 4.99, "dimensions_of_bonding": 3, "is_polar": false, "nearest_neighbours_Å": {"Hf–O": 2.07, "Ca–O": 2.25}, "neighbours": {"Ca": "6 O at 2.25 to 2.68 Å", "Hf": "6 O (2 at 2.07 and 4 at 2.10 Å) [HfO₆ octahedron]", "O1": "1 Hf at 2.07 Å and 3 Ca (1 at 2.25, 1 at 2.30 and 1 at 2.38 Å)", "O2": "2 Hf at 2.10 Å (148° apart) and 3 Ca (1 at 2.36, 1 at 2.60 and 1 at 2.68 Å)"}, "shortest_distances_of_other_pairs_Å": {"Ca–Hf": 3.15, "Ca–Ca": 3.61}, "lowest_mixture_of_other_formulas": [{"formula": "CaHfO3", "space_group": "Pnma", "share_of_atoms": 0.714, "formation_energy_eV_per_atom": -3.654, "structure_is_from": "the Materials Project"}, {"formula": "CaO", "space_group": "Fm-3m", "share_of_atoms": 0.286, "formation_energy_eV_per_atom": -3.219, "structure_is_from": "the Materials Project"}], "energy_above_that_mixture_meV_per_atom": 37}, "structure": {"cell": {"a": 5.639, "b": 5.766, "c": 11.841}, "sites": [["Ca", "8c", 0.0107, 0.0551, 0.3452], ["Hf", "4a", 0, 0, 0], ["O", "8c", 0.0955, 0.0416, 0.8321], ["O", "8c", 0.1971, 0.1989, 0.5337]], "relaxed_in": "r²SCAN", "before_relaxation": {"source": "a calculated one from the Alexandria database", "space_group": "Pbca", "cell": {"a": 5.68, "b": 5.795, "c": 11.933}, "sites": [["Ca", "8c", 0.0118, 0.0533, 0.3453], ["Hf", "4a", 0, 0, 0], ["O", "8c", 0.094, 0.041, 0.8324], ["O", "8c", 0.198, 0.1996, 0.5331]]}}, "notes_on_the_results": {"notes": ["Through its 6 O, Ca shares a face with 1 Hf, edges with 1 Ca and 2 Hf, and corners with 10 Ca (Ca–O–Ca 104 to 153°) and 2 Hf. Through its 6 O, Hf shares faces with 2 Ca, edges with 4 Ca, and corners with 4 Ca and 4 Hf (Hf–O–Hf 148°).", "Another structure of this formula, one from the Materials Project in space group Pbam, lies 34 meV per atom below the crystal. That structure has a formation energy of −3.527 eV per atom and 13.1 Å³ per atom, and is listed with 14 atoms in its primitive cell. On its own mesh of k-points, that structure's gap is 4.4 eV in r²SCAN.", "No moments survive from a start with parallel spins.", "The band gap is indirect, from a point near k = (0.36, 0.04, 0.28) to Γ. The least direct gap lies at Γ. Here k is in the reciprocal axes of the conventional cell."]}, "run_times": {"relaxation_and_ground_state": ["The learned potential PET-MAD, first guess at the structure, which DFT may not use (28 atoms): 13 s on 4 vCPUs (Intel Xeon).", "r²SCAN single point, 2 runs (28 atoms): 14 s (18 k-points) and 33 s (24 k-points, spin-polarised) on 4 vCPUs (AMD EPYC).", "r²SCAN single point (28 atoms, 100 k-points): 13 s on 16 vCPUs (AMD EPYC).", "r²SCAN relaxation (28 atoms, 24 k-points, 5 steps): 13 s on 16 vCPUs (AMD EPYC).", "r²SCAN single point with band energies, 2 runs (28 atoms, 24 k-points): 14 s (bands at 17 k-points) and 19 s (bands at 57 k-points) on 16 vCPUs (AMD EPYC).", "r²SCAN+SOC single point with band energies (28 atoms, 18 k-points, bands at 13 k-points): 27 s on 16 vCPUs (AMD EPYC).", "Together these used 27 vCPU-minutes."]}}